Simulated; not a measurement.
{"formula": "YSc2InC", "space_group": "P4/mmm", "property": "relaxed structure and formation energy", "method": {"name": "r²SCAN", "program": "dft", "known_error": "On alloys and other crystals with few anions or none in our tests, it missed measured formation enthalpies by 0.05 eV per atom and volumes by 1.5% on average. Its competing phases and elements may have used any of our builds. Put on one zero, their energies agreed within 0.13 meV per atom in nine of ten, but about one magnetic run in fifty ended in another state."}, "notes": ["A learned potential took the relaxation's first steps, and DFT finished it. No distortion of lower symmetry was looked for, except any that an order of spins or orbitals brings, so the crystal may be unstable against one.", "The hull is built from a list of measured and predicted phases of these elements, in the same method. Most of those were relaxed by a learned potential and then loosely by DFT, which in a few left the potential's cell as it was.", "In our tests the cohesive energies of 22 transition metals missed by 0.4 eV per atom on average, and a compound carries its elements' errors in proportion.", "Our list of phases has no other structure of this formula, so none was compared."], "caution": "Some of these results are doubtful; see the notes after them.", "structure": {"cell": {"a": 4.587, "c": 4.862}, "sites": [["Y", "1a", 0, 0, 0], ["Sc", "2e", 0, 0.5, 0.5], ["In", "1c", 0.5, 0.5, 0], ["C", "1b", 0, 0, 0.5]], "relaxed_in": "r²SCAN", "before_relaxation": {"source": "a calculated one from the Alexandria database", "space_group": "P4/mmm", "cell": {"a": 4.601, "c": 4.878}, "sites": [["Y", "1a", 0, 0, 0], ["Sc", "2e", 0, 0.5, 0.5], ["In", "1c", 0.5, 0.5, 0], ["C", "1b", 0, 0, 0.5]]}}, "values": {"formation_energy_eV_per_atom": -0.745, "energy_above_hull_meV_per_atom": 27, "cohesive_energy_eV_per_atom": 5.18, "band_gap_eV": 0.0, "states_at_fermi_level_per_eV_per_atom": 0.08, "unenhanced_sommerfeld_coefficient_mJ_per_K2_per_mol_of_atoms": 0.2, "density_g_per_cm3": 4.96, "volume_Å3_per_atom": 20.46, "magnetic_order": "none", "dimensions_of_bonding": 3, "is_polar": false, "nearest_neighbours_Å": {"Sc–C": 2.29, "Y–C": 2.43, "Y–In": 3.24}, "neighbours": {"Y": "2 C at 2.43 Å (180° apart), 4 In at 3.24 Å and 8 Sc at 3.34 Å", "Sc": "2 C at 2.29 Å (180° apart), 4 Sc at 3.24 Å, 4 Y at 3.34 Å and 4 In at 3.34 Å", "In": "4 Y at 3.24 Å and 8 Sc at 3.34 Å [cuboctahedron]", "C": "4 Sc at 2.29 Å and 2 Y at 2.43 Å [CSc₄Y₂ octahedron]"}, "lowest_mixture_of_other_formulas": [{"formula": "Sc3InC", "space_group": "Pm-3m", "share_of_atoms": 0.667, "formation_energy_eV_per_atom": -0.812, "structure_is_from": "the Materials Project"}, {"formula": "Y3InC", "space_group": "Pm-3m", "share_of_atoms": 0.333, "formation_energy_eV_per_atom": -0.691, "structure_is_from": "the Materials Project"}], "energy_above_that_mixture_meV_per_atom": 27}, "notes_on_the_results": {"notes": ["The states at the Fermi level are averaged over about 0.1 eV. Its bands overlap so little that this average may be what gives it most of them, so they and the Sommerfeld coefficient are only rough.", "The formation energy is relative to hcp Y (ferromagnetic in r²SCAN, unlike the real metal; the moments lower that metal by about 40 meV per Y atom), hcp Sc (ferromagnetic in r²SCAN, unlike the real metal; the moments lower that metal by about 40 meV per Sc atom), tetragonal In and graphite.", "No lower state came from starting with parallel spins.", "It has no gap, as the valence and conduction bands overlap, by at least 0.13 eV.", "Its bands, in r²SCAN, touch or overlap only slightly, and that functional can close a real gap."]}, "run_times": {"relaxation_and_ground_state": ["The learned potential PET-MAD, first guess at the structure, which DFT may not use (5 atoms): 13 s on 4 vCPUs (AMD EPYC).", "r²SCAN single point, 5 runs (5 atoms): from 7 s (5×5×5 k-mesh, spin-polarised) to 11 s (864 k-points) on 4 vCPUs (AMD EPYC), summing to 42 s.", "r²SCAN relaxation (5 atoms, 360 k-points, 4 steps): 12 s on 4 vCPUs (AMD EPYC).", "r²SCAN single point with band energies, 2 runs (5 atoms, 432 k-points): 8 s (bands at 16 k-points) and 16 s (bands at 209 k-points) on 4 vCPUs (AMD EPYC).", "r²SCAN single point with band energies (5 atoms, 432 k-points, bands at 613 k-points): 9 s on 16 vCPUs (AMD EPYC).", "Together these used 8.5 vCPU-minutes."]}}